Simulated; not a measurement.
{"formula": "CuInGeSe4", "space_group": "I-4", "property": "point defect", "of": {"defect": "In on Cu's site"}, "method": {"name": "HSE06 supercell at one k-point, with the atoms held where r²SCAN+rVV10 left them after a search in PBEsol, and corrected for its size", "program": "VASP 6.6.1, with our DFT code for the band gap and the permittivities, and pydefect 0.10.1 for the correction", "known_error": "This sort of defect wasn't checked systematically, but donors' levels deeper than 0.1 eV were 0.3 eV from measured ones on average, and anion vacancies' 0.5 eV."}, "notes": ["Charges from +2 to 0 were calculated, in a supercell of 56 atoms whose images lie 11.5 Å apart. There, at one mean-value k-point, away from Γ, VASP relaxed nine defect structures with PBEsol, and then, with r²SCAN+rVV10, the best at each charge that the defect held. A relaxation stops, often at its first step in the second functional, once it is predicted to gain under 4 meV more in the first or 8 meV in the second, and that gain is counted. One that runs out of steps may have up to 50 meV left. The size correction (after Kumagai and Oba) uses a static permittivity of 10.7 to 11.8 by axis.", "Only the nearest neighbours are listed, so longer bonds may be left out.", "The remaining notes are on the crystal's structure and ground state.", "r²SCAN+rVV10 puts Cu's and Ag's filled d levels too high, so such a compound's gap is typically 0.6 to 1.1 eV too narrow, and can close."], "caution": "Some of these results are doubtful; see the notes after them.", "structure": {"cell": {"a": 5.744, "c": 10.655}, "sites": [["Cu", "2a", 0, 0, 0], ["In", "2b", 0, 0, 0.5], ["Ge", "2c", 0, 0.5, 0.25], ["Se", "8g", 0.2372, 0.232, 0.137]], "relaxed_in": "r²SCAN+rVV10", "starting_structure": "a calculated one from the Materials Project"}, "values": {"host_band_gap_eV": 1.74, "stable_charges": [2, 0], "further_charges_may_be_stable": true, "transition_levels": [{"charges": "+2/0", "above_valence_band_eV": 1.26, "below_conduction_band_eV": 0.47}]}, "ground_state": {"method": "r²SCAN+rVV10", "program": "our DFT code", "energy_above_hull_meV_per_atom": 0, "magnetic_order": "none"}, "notes_on_the_results": {"notes": ["VASP then ran HSE06 on three of the defect's structures and on the perfect cell, with the atoms held. Those are the states that were stable in r²SCAN or might become so, and the hybrid hasn't tested any other charge. The valence-band top is the perfect cell's highest level, moved by r²SCAN's step from its k-point to the true top, and the gap of 1.7 eV is HSE06's by our DFT code.", "As the Fermi level rises through the gap, the defect's charge goes from +2 to 0. (+2/0) lies 1.26 eV above the valence-band top and 0.47 eV below the conduction-band bottom. It takes more than one electron at once (negative U), and there the charge +1 lies 0.15 eV higher. No negative state was found to be stable in the gap.", "Counting from the valence-band top, the study from r²SCAN+rVV10's energies, in the same gap, has (+2/0) at 1.11 eV.", "At a charge of +2, it has 4 Se at 2.58 Å, where Cu had 4 Se at 2.40 Å. At a charge of 0, it has 4 Se at 2.54 to 2.61 Å, where Cu had 4 Se at 2.40 Å.", "No run was made at a negative charge, since the search stops where PBEsol shows no level of the defect's own for more electrons, so such a state isn't ruled out.", "Another form of this crystal is 2 meV per atom lower, so this one may be unstable to a distortion that this supercell can't hold."]}, "run_times": {"this_property": ["Our DFT code, r²SCAN single point, 2 runs (7 atoms): 8 s (4×4×4 k-mesh) and 12 s (245 k-points) on 4 vCPUs (AMD EPYC).", "Our DFT code, r²SCAN single point with band energies, 3 runs (7 atoms): from 7 s (4×4×4 k-mesh, bands at 3 k-points) to 14 s (4×4×4 k-mesh, bands at 62 k-points) on 4 vCPUs (AMD EPYC), summing to 28 s.", "Our DFT code, HSE06 single point with band energies (7 atoms, 5×5×5 k-mesh, bands at 2 k-points): 84 s on 16 vCPUs (AMD EPYC).", "Our DFT code, r²SCAN DFPT Γ-point phonons, permittivity and Born charges with their ground state (7 atoms, 128 k-points, 9×9×9 k-mesh for the density and further k-points of its own for the field's response): 6.8 min on 4 vCPUs (Intel Xeon 6975P-C).", "pydefect, finite-size charge corrections, 12 runs: 2 to 4 s each on 4 vCPUs, summing to 32 s.", "Its runs, timed or not, include those on the perfect crystal, and the semilocal search for the defect's structures."]}}